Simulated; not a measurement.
{"property": "local vibrational modes of a defect", "host": "bulk 2H-WSe₂", "formula": "WSe2", "defect": "P on a site of Se paired with a vacancy of Se", "symbol": "P_Se–v_Se", "charge": "0", "space_group_of_the_host": "P6_3/mmc", "series": ["Local modes of P on a site of Se paired with another defect, in bulk 2H-WSe₂", "Local modes of P_Se–v_Se in bulk 2H-WSe₂, by charge", "Local modes of P_Se–v_Se(0) across hosts"], "method": "Every value is calculated by DFT, and not measured, in the plane-wave PAW program VASP 6.6.1, and is in the meta-GGA r²SCAN unless it's under another method's name. The cell has 72 sites, on the measured lattice (Schutte et al., Journal of Solid State Chemistry, 1987, doi:10.1016/0022-4596(87)90057-0), with one mean-value k-point, a cutoff of 500 eV and the PAW files P_GW, Se_GW and W_sv_GW. Each run began with a rough one in PBEsol. The form and spin that it starts from were the lowest at this charge in HSE06, in a search of many sites, shapes and spins in our DFT code, on an earlier build, in which this charge is stable for some Fermi levels. That leaves out states whose carrier spreads into the host's bands. Such a search misses a lower form in about 4% of cases. r²SCAN relaxed that start, and moved the light atom (P#1) by ±0.02 Å along three axes. The other force constants began as the perfect supercell's in r²SCAN, with guessed springs for new bonds. Those that a local mode needs were then calculated, by further moves along it, until at least 95% of it lay along calculated moves. That analysis is by our own code. To compare methods, the screened hybrid HSE06 and the GGAs PBEsol and RPBE were each set to relax the defect in that cell, and to move it there along the highest of those modes, up to three (only the highest of a degenerate set), allowing for a small change in their shape. All keep that one lattice. Each method's own would change its values. There is no dispersion term, spin–orbit coupling, temperature or zero-point expansion of the lattice.", "lab_check": "For modes of heavier atoms, r²SCAN passed a check against 45 measured lines in semiconductors, with none in an oxide. It found no mode for one. Its harmonic values of the rest were 2.0% off on average and 9% at worst, and its changes between defects in one host were 8% off, with the right sign in 269 of the 270 that were over 3%. HSE06 was about 2% off, and PBEsol and RPBE 3 to 4% too low. Over both H and heavier atoms, 45 isotope shifts were 4.6% off. Most of the measured lines were read in abstracts, reviews and tables, and no mode in a gap of the host's bands was among them.", "known_error": "In 95 defects in oxides, nitrides and other crystals with wide gaps, a cell of about twice this size changed local modes by 0.5% on average and 2.6% at most, but for one that relaxed otherwise. A 2×2×2 k-mesh changed those of about 120 defects by 0.2% on average and 3% at most. Harder PAW files at 950 eV changed 115 defects' modes by 0.5% on average and 7% at most. Moving every atom changed three defects' by at most 0.2%. A mode near a band's edge can count as local in one cell and not in another, and one can be missed if it's weakly localised, above all in a gap, or if it lies mostly on a displaced neighbour. Under 1,000 cm⁻¹ HSE06's values, which come from its forces, are now and then rough. ", "definitions": "A local mode here lies outside the perfect crystal's phonon bands (over 1% above their top, or in a gap and 2.5% clear of them), and has at least 30% of its kinetic energy on the light atoms and their neighbours. The defect's other atoms may have modes of their own, which are given apart, and only where they were calculated and lie over 2% above the bands. The point group is that of the atoms within about 3 Å of the defect, to 0.05 Å. Modes that it makes degenerate are given as one, at their mean, since the cell's shape and its k-points can split them, and can lower the point group too. Wavenumbers are harmonic unless they're called anharmonic, and are for each element's commonest isotope. Whether a mode shows in infrared absorption or Raman scattering isn't calculated. A light atom's force constants and own wavenumbers are with every other atom held, along its three principal axes, and aren't lines of a spectrum. Its quartiles are those of the wavenumbers among which its kinetic energy along that axis is shared once all atoms move. Inside the host's bands these are rough, since they rest mostly on the perfect crystal's force constants, and are no sharp lines. A small v is a vacancy.", "structure_in_r²SCAN": {"shape": "One P lies on a 3-fold site of Se, with 3 W at 2.35 Å. A 3-fold site of Se is empty, 3.20 Å from the P.", "point_group": "C3v", "atoms_Å": {"P#1": "0.000 0.000 0.000", "W#2": "-1.592 -0.919 1.465", "W#3": "1.589 -0.919 1.469", "W#4": "-0.002 1.837 1.467"}, "largest_force_left_eV/Å": 0.005}, "electrons_in_r²SCAN": {"net_spin_μB": 1, "moments_in_the_atoms'_spheres_μB": {"P#1": 0.18, "W#2": 0.1, "W#3": 0.11, "W#4": 0.11}, "least_gap_within_one_spin_at_the_k_point_eV": 0.6, "energies_of_other_net_spins_above_it_unrelaxed_eV": {"3 μB": 1.04}}, "top_of_the_host's_phonon_bands_in_r²SCAN": "313 cm⁻¹, from the force constants of a perfect cell of 120 sites. Those lack the long-range field of the longest longitudinal optical waves, which may lie higher, or in a gap. Without that field a gap among the optical bands can also close, and a mode in it then isn't listed.", "local_modes": [{"r²SCAN_wavenumber_cm⁻¹": 394, "degeneracy": 1, "lies": "26% above the host's phonon bands", "shares_of_its_kinetic_energy": {"P#1": 0.83, "W#4": 0.06, "W#3": 0.05, "W#2": 0.05}, "moves_for_a_longest_of_1": {"P#1": "0.00 -0.06 -1.00", "W#2": "-0.06 -0.03 0.08", "W#3": "0.06 -0.03 0.08", "W#4": "0.00 0.07 0.08"}, "changes_of_bonds_with_those_moves": {"P#1–W#2": 0.69, "P#1–W#4": 0.78, "P#1–W#3": 0.7}, "direction_of_P#1's_move": "3° from the c axis", "by_method_cm⁻¹": {"r²SCAN": 394, "HSE06": 401, "PBEsol": 377, "RPBE": 380, "r²SCAN on a shifted 2×2×2 k-mesh": 392}, "methods'_range_as_%_of_their_mean": 6.0}, {"r²SCAN_wavenumber_cm⁻¹": 387, "degeneracy": 2, "split_in_this_cell_into_cm⁻¹": [389, 385], "lies": "24% above the host's phonon bands", "shares_of_its_kinetic_energy": {"P#1": 0.89, "W#2": 0.04, "W#3": 0.04, "W#4": 0.03}, "by_method_cm⁻¹": {"r²SCAN": 389, "HSE06": 396, "PBEsol": 367, "RPBE": 366, "r²SCAN on a shifted 2×2×2 k-mesh": 385}, "methods'_range_as_%_of_their_mean": 7.8}], "light_atoms_in_r²SCAN": [{"atom": "P#1", "neighbours_Å": {"W#2": 2.35, "W#4": 2.351, "W#3": 2.351}, "principal_axes": [{"axis": "-0.69 0.72 0.06", "force_constant_eV/Å²": 15.5, "own_wavenumber_cm⁻¹": 369, "quartiles_cm⁻¹": [390, 390, 390]}, {"axis": "0.70 0.65 0.30", "force_constant_eV/Å²": 15.2, "own_wavenumber_cm⁻¹": 366, "quartiles_cm⁻¹": [390, 390, 390]}, {"axis": "-0.18 -0.25 0.95", "force_constant_eV/Å²": 15.2, "own_wavenumber_cm⁻¹": 365, "quartiles_cm⁻¹": [390, 390, 390]}]}], "bonds_by_method_Å": {"mean from P#1 to W#2, W#4 and W#3": {"r²SCAN": 2.351, "HSE06": 2.345, "PBEsol": 2.366, "RPBE": 2.374, "r²SCAN on a shifted 2×2×2 k-mesh": 2.351}}, "host_crystal": {"primitive_cell_Å": ["3.2820 0.0000 0.0000", "-1.6410 2.8423 0.0000", "0.0000 0.0000 12.9600"], "supercell_matrices": {"72 sites": [[-2, 2, 0], [-4, -2, 0], [1, 0, 1]]}}, "run_times": ["r²SCAN relaxation, force constants and local modes, in VASP, in the small cell (71 atoms): 1,402 s on 32 vCPUs (AMD EPYC).", "HSE06 relaxation and displacements, in VASP, in the small cell (71 atoms): 8,947 s on 32 vCPUs (AMD EPYC).", "PBEsol relaxation and displacements, in VASP, in the small cell (71 atoms): 736 s on 32 vCPUs (Intel Xeon).", "RPBE relaxation and displacements, in VASP, in the small cell (71 atoms): 477 s on 32 vCPUs (AMD EPYC).", "r²SCAN relaxation and displacements, in VASP, in the small cell, on a 2×2×2 k-mesh (71 atoms): 3,473 s on 32 vCPUs (Intel Xeon).", "r²SCAN single point at another spin, in VASP, in the small cell (71 atoms): 203 s on 32 vCPUs (AMD EPYC)."]}